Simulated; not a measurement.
{"formula": "MoP4O12", "space_group": "P-1", "property": "dielectric response", "method": {"name": "r²SCAN+U (U = 2.7 eV on Mo) finite displacements for the vibrations and the Born charges, by forces and Berry phases, and HSE06 perturbation theory for the electronic permittivity, at 0 K, in its magnetic order", "program": "dft", "known_error": "In our tests of this method on magnetic insulators in which HSE06 gave a value, most of them with a U, the electronic permittivity was typically 5% from the measured one (12 crystals, whose mean errors reached 10%), and the static one typically 7% (15, many measured at room temperature, whose mean errors reached 21%), but no tested crystal had a moment on a 4d or 5d metal."}, "notes": ["Perturbation theory here doesn't take r²SCAN with spin, so the electronic permittivity is HSE06's, on the same structure.", "The indices and the reflectance, at normal incidence, hold well below the gap and above the vibrations, and the polarisability is by Clausius and Mossotti's relation. A single permittivity is a mean over directions, and the single index and the reflectance follow from the mean electronic permittivity. The principal indices are listed lowest first, and the birefringence is their spread.", "Tensors have x along a and y in the plane of a and b, and a Born tensor is that of the atom at its site's listed position, with a row for each direction of the field. An element's sites are numbered in the structure's order.", "The listed frequencies are harmonic, at Γ and transverse, with each degenerate set given once. Stability away from Γ wasn't calculated.", "The remaining notes are on the crystal's structure and ground state.", "The gap in r²SCAN+U may be too narrow, but a U on Mo or W can also open a gap in a crystal that is really a metal.", "r²SCAN+U can choose the wrong magnetic order, or give one to a crystal that really has none.", "With a U, an order of the d orbitals can distort a crystal far more than it really does."], "values": {"static_permittivity": 6.78, "electronic_permittivity": 2.85, "ionic_permittivity": 3.94, "refractive_index": 1.69, "principal_refractive_indices": [1.643, 1.68, 1.738], "birefringence": 0.094, "reflectance_below_the_gap": 0.065, "electronic_polarisability_Å3_per_formula_unit": 20.1, "static_permittivity_tensor": [[7.72, -0.63, 0.53], [-0.63, 6.75, -1.23], [0.53, -1.23, 5.89]], "electronic_permittivity_tensor": [[2.97, -0.1, -0.01], [-0.1, 2.81, -0.06], [-0.01, -0.06, 2.76]], "born_charges_e": [{"site": "Mo", "mean": 5.24, "tensor": [[5.78, -0.58, -0.49], [-0.58, 4.89, -0.33], [-0.49, -0.26, 5.05]]}, {"site": "P1", "mean": 4.3, "tensor": [[4.17, 0.79, 0.5], [-0.11, 4.41, 0.18], [-0.71, -0.69, 4.31]]}, {"site": "P2", "mean": 4.31, "tensor": [[4.3, -0.11, -0.29], [0.67, 4.22, -0.82], [0.12, 0.77, 4.41]]}, {"site": "P3", "mean": 3.95, "tensor": [[4.34, -1.0, 0.32], [-0.01, 4.27, -0.58], [0.88, -0.52, 3.25]]}, {"site": "P4", "mean": 3.92, "tensor": [[4.52, -0.06, 1.07], [-0.76, 4.04, -0.21], [0.66, -0.78, 3.2]]}, {"site": "O1", "mean": -1.99, "tensor": [[-2.51, -0.97, 1.19], [-0.73, -1.4, 0.59], [1.41, 0.87, -2.06]]}, {"site": "O2", "mean": -2.02, "tensor": [[-3.48, 1.15, -0.51], [1.42, -1.56, 0.39], [-0.65, 0.44, -1.02]]}, {"site": "O3", "mean": -1.77, "tensor": [[-0.94, -0.07, 0.01], [-0.32, -2.57, -0.96], [-0.2, -1.36, -1.8]]}, {"site": "O4", "mean": -1.22, "tensor": [[-1.09, 0.16, -0.13], [0, -1.23, -0.08], [-0.22, -0.12, -1.33]]}, {"site": "O5", "mean": -2.0, "tensor": [[-2.34, -0.25, 1.54], [-0.48, -1.1, 0.64], [1.33, 0.23, -2.57]]}, {"site": "O6", "mean": -2.02, "tensor": [[-2.67, 1.86, -0.3], [1.38, -2.41, 0.3], [-0.57, 0.62, -0.99]]}, {"site": "O7", "mean": -1.91, "tensor": [[-1.06, 0.22, -0.15], [0.12, -2.72, 1.32], [-0.01, 1.17, -1.96]]}, {"site": "O8", "mean": -1.96, "tensor": [[-1.07, 0.22, -0.22], [0.1, -3.24, 1.16], [-0.17, 0.97, -1.57]]}, {"site": "O9", "mean": -1.77, "tensor": [[-0.99, -0.07, 0.02], [0.22, -2.11, -1.23], [0.35, -1.04, -2.2]]}, {"site": "O10", "mean": -1.22, "tensor": [[-1.32, -0.03, -0.09], [0.08, -1.07, 0.18], [0.04, 0.25, -1.25]]}, {"site": "O11", "mean": -1.96, "tensor": [[-3.06, -0.69, -1.18], [-0.58, -1.27, -0.27], [-0.9, -0.19, -1.57]]}, {"site": "O12", "mean": -1.88, "tensor": [[-2.58, -0.56, -1.29], [-0.43, -1.14, -0.28], [-0.88, -0.37, -1.91]]}], "infrared_active_frequencies_cm-1": [98, 114, 128, 141, 153, 171, 185, 195, 212, 239, 259, 271, 279, 296, 301, 309, 320, 330, 362, 375, 384, 401, 452, 471, 482, 495, 504, 510, 540, 553, 601, 616, 697, 710, 722, 727, 951, 979, 1015, 1040, 1100, 1105, 1128, 1143, 1198, 1303, 1330, 1342], "permittivity_that_each_adds": [0.05, 0.07, 0.06, 0.05, 0.15, 0.06, 0.02, 0.05, 0.16, 0.12, 0.08, 0.12, 0.49, 0.02, 0.08, 0.1, 0.03, 0.0, 0.05, 0.06, 0.16, 0.25, 0.31, 0.06, 0.08, 0.11, 0.0, 0.0, 0.08, 0.03, 0.0, 0.01, 0.01, 0.03, 0.03, 0.04, 0.39, 0.08, 0.14, 0.09, 0.02, 0.07, 0.0, 0.01, 0.1, 0.0, 0.03, 0.01], "other_optical_frequencies_cm-1": [52, 74, 79, 90, 99, 110, 131, 138, 166, 179, 184, 194, 200, 248, 268, 269, 291, 320, 343, 348, 353, 369, 380, 410, 419, 434, 440, 451, 465, 471, 509, 566, 590, 618, 636, 667, 680, 755, 787, 923, 930, 984, 1011, 1087, 1097, 1129, 1191, 1195, 1243, 1327, 1348], "highest_polar_longitudinal_frequency_cm-1": 1376}, "structure": {"cell": {"a": 7.295, "b": 7.393, "c": 9.691, "alpha": 107.51, "beta": 99.79, "gamma": 111.21}, "sites": [["Mo", "2i", 0.0571, 0.3028, 0.2497], ["P", "2i", 0.2615, 0.7868, 0.5242], ["P", "2i", 0.2639, 0.2342, 0.9707], ["P", "2i", 0.2799, 0.0045, 0.3145], ["P", "2i", 0.3105, 0.534, 0.8154], ["O", "2i", 0.0956, 0.7378, 0.598], ["O", "2i", 0.1362, 0.5955, 0.8315], ["O", "2i", 0.1517, 0.0007, 0.9033], ["O", "2i", 0.1704, 0.8227, 0.1702], ["O", "2i", 0.2092, 0.3521, 0.1014], ["O", "2i", 0.242, 0.1999, 0.3397], ["O", "2i", 0.2451, 0.9586, 0.4626], ["O", "2i", 0.2487, 0.3169, 0.8401], ["O", "2i", 0.2603, 0.6089, 0.3998], ["O", "2i", 0.3676, 0.5133, 0.6769], ["O", "2i", 0.4753, 0.9169, 0.6546], ["O", "2i", 0.4961, 0.702, 0.9707]], "relaxed_in": "r²SCAN+U (U = 2.7 eV on Mo)", "starting_structure": "a calculated one from the Alexandria database"}, "ground_state": {"method": "r²SCAN+U", "program": "dft", "energy_above_hull_meV_per_atom": 17, "magnetic_order": "antiferromagnetic"}, "notes_on_the_results": {"notes": ["Of the 3.94 that the ions add to the mean permittivity, 0.49 comes from the vibration at 279 cm⁻¹ (kinetic energy 47% Mo and 45% O) and 0.39 from that at 951 cm⁻¹ (72% O and 28% P). The lowest vibration that adds 0.1 or more is at 153 cm⁻¹ (81% O and 12% P), and adds 0.15. The polar vibrations' mean frequency, weighted by what each adds and taken over inverse squares, is 289 cm⁻¹. That leaves out those under 114 cm⁻¹, which together add only 0.05.", "The lowest optical vibration's kinetic energy is 84% O and 13% P, and the highest one's 59% O and 41% P.", "The structure's symmetry forbids piezoelectricity.", "For comparison, the crystal was relaxed again and calculated wholly in PBEsol, with a U of 4.38 eV on Mo. Its volume there is 1.7% larger. Its gap on the k-mesh is then 1.82 eV. That gives a mean electronic permittivity of 3.08 and a static one of 7.13, with the lowest vibration at 49 cm⁻¹. That relaxation, and any run in PBEsol with phonons or Berry phases, count in this record's times, but not in its values.", "The remaining notes are on the crystal's structure and ground state.", "The crystal's relaxation began in space group C2/c with 34 atoms in the primitive cell, and didn't keep that symmetry.", "Another structure of this formula, one from the Materials Project in space group C2/c, lies 6 meV per atom below the crystal."]}, "run_times": {"this_property": ["r²SCAN+U finite-difference Γ-point phonons with their ground state (34 atoms, 48 k-points, spin-polarised): 3.2 h on 16 vCPUs (Intel Xeon).", "r²SCAN+U single point with Berry-phase polarisation, 103 runs (34 atoms, 48 k-points, spin-polarised): 28 s to 1.9 min each on 16 vCPUs, summing to 1.7 h.", "HSE06 single point (34 atoms, 18 k-points, spin-polarised): 9.6 min on 16 vCPUs (Intel Xeon).", "HSE06 DFPT permittivity and Born charges with their ground state (34 atoms, 18 k-points, further k-points of its own for the field's response, spin-polarised): 24 min on 32 vCPUs (Intel Xeon).", "PBEsol+U single point, 3 runs (34 atoms, spin-polarised): from 13 s (24 k-points) to 1.7 min (100 k-points) on 16 vCPUs, summing to 2.3 min.", "PBEsol+U search for the lowest filling of the orbitals (34 atoms, 8 k-points, spin-polarised, light settings): 7.0 min on 4 vCPUs (Intel Xeon).", "PBEsol+U relaxation (34 atoms, 24 k-points, spin-polarised, 18 steps): 2.5 min on 16 vCPUs (Intel Xeon).", "PBEsol+U single point with band energies, 2 runs (34 atoms, 100 k-points, spin-polarised): 2.5 min (bands at 107 k-points) and 3.4 min (bands at 60 k-points) on 16 vCPUs (Intel Xeon).", "PBEsol+U DFPT Γ-point phonons, permittivity and Born charges with their ground state (34 atoms, 48 k-points, further k-points of its own for the field's response, spin-polarised): 29 min on 16 vCPUs (Intel Xeon).", "Together these used 105 vCPU-hours."]}}